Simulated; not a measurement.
{"formula": "FeInGaF6", "space_group": "C2", "property": "lattice thermal conductivity", "of": {"temperature_K": 300}, "method": {"name": "harmonic phonons by finite displacements in r²SCAN+U", "program": "Our DFT code for the forces and phonopy 4.13 for the interpolation, with our own scripts for the force constants and sums", "known_error": "In our tests of r²SCAN, 11 of 136 crystals with a measured structure had an imaginary mode, and in 7 crystals whose lowest mode was at 20i to 73i cm⁻¹, VASP's lay within 9 cm⁻¹ of it."}, "notes": ["Wavevectors q are in the reciprocal axes of the conventional cell. After ≡ comes the shortest equivalent one.", "The remaining notes are on the crystal's structure and ground state.", "The crystal's structure is within 0.1 Å of space group P312.", "In our tests on five chlorides and bromides, the gap in r²SCAN with a U was up to 1.5 eV too narrow. We have tested no fluoride, whose gap may be several eV too narrow.", "r²SCAN+U can choose the wrong magnetic order, or give one to a crystal that really has none.", "With a U, an order of the d orbitals can distort a crystal far more than it really does."], "caution": "Some of these results are doubtful; see the notes after them.", "structure": {"cell": {"a": 5.357, "b": 9.316, "c": 5.87, "beta": 90.08}, "sites": [["Fe", "2a", 0, 0, 0], ["In", "2b", 0, 0.6645, 0.5], ["Ga", "2a", 0, 0.3333, 0], ["F", "4c", 0.121, 0.1781, 0.8196], ["F", "4c", 0.1656, 0.47, 0.8154], ["F", "4c", 0.2027, 0.8473, 0.8228]], "relaxed_in": "r²SCAN+U (U = 2.5 eV on Fe)", "starting_structure": "a calculated one from the Alexandria database"}, "values": {"conductivity_W_per_m_K": null}, "ground_state": {"method": "r²SCAN+U", "program": "our DFT code", "energy_above_hull_meV_per_atom": 37, "magnetic_order": "ferromagnetic", "kind_of_order_is_decided_in_this_method": false}, "notes_on_the_results": {"notes": ["No conductivity was calculated, since the Boltzmann equation needs every phonon to be real.", "There are imaginary modes at 3 of the 6 wavevectors that were calculated. The lowest calculated mode is 61i cm⁻¹ at the zone-boundary point q = (1, 0, 0) ≡ (0, 1, 0). It has 60% of its kinetic energy on F, 20% on Ga and 19% on In. F moves furthest. So the crystal would distort at 0 K, unless zero-point motion prevents it. Heat can make such a structure stable, which harmonic phonons can't show.", "Its d or f orbitals are ordered, and how its modes split depends on which of their states the search found.", "The remaining notes are on the crystal's structure and ground state.", "The crystal's relaxation began in space group P312 with 9 atoms in the primitive cell, and didn't keep that symmetry.", "The magnetic order is undecided, since the lowest states are too close to rank with confidence.", "The gap depends on the order: in r²SCAN+U and on the same k-points, another state, with opposed spins and no net moment, has a gap that is 0.06 eV wider."]}, "run_times": {"this_property": ["Our DFT code, r²SCAN+U single point, 128 runs (spin-polarised): from 14 s (9 atoms, 128 k-points) to 57 s (18 atoms, 64 k-points) on 16 vCPUs, summing to 74 min.", "Our DFT code, PBEsol+U single point, 4 runs (9 atoms, spin-polarised): from 7 s (36 k-points, light settings) to 15 s (60 k-points) on 4 vCPUs (AMD EPYC), summing to 42 s.", "Our DFT code, PBEsol+U search for the lowest filling of the orbitals, 2 runs (9 atoms, 3×3×3 k-mesh, spin-polarised, light settings): 9 to 26 s each on 4 vCPUs (AMD EPYC).", "Our DFT code, PBEsol+U relaxation (9 atoms, 60 k-points, spin-polarised, 7 steps): 29 s on 4 vCPUs (AMD EPYC).", "Our DFT code, PBEsol+U relaxation (9 atoms, 300 k-points, spin-polarised, 2 steps): 15 s on 16 vCPUs (AMD EPYC).", "Our DFT code, PBEsol+U single point with band energies (9 atoms, 300 k-points, bands at 117 k-points, spin-polarised): 16 s on 16 vCPUs (AMD EPYC).", "Our DFT code, PBEsol+U single point with band energies (9 atoms, 300 k-points, bands at 31 k-points, spin-polarised): 36 s on 4 vCPUs (AMD EPYC).", "Our DFT code, PBEsol+U DFPT permittivity and Born charges with their ground state (9 atoms, 60 k-points, 144-point k-mesh for the field's response in a reduced basis, 960-point k-mesh for the sum of the electric susceptibility, spin-polarised): 2.2 min on 16 vCPUs (AMD EPYC).", "phonopy, phonon spectrum and thermal properties from given force constants (9 atoms): 4 s on 4 vCPUs (AMD EPYC).", "phonopy, phonon density of states from given force constants (9 atoms): 3 s on 4 vCPUs (AMD EPYC).", "Together these used 21 vCPU-hours."]}}